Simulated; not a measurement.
{"formula": "BaCa2", "space_group": "Immm", "property": "magnetic ground state among collinear orders", "method": {"name": "r²SCAN", "program": "dft", "known_error": "On metals with no moment on V to Ni or in an f shell in our tests, it told rightly whether a magnet has a net moment or is an antiferromagnet in 4 of 7, gave moments to 7 of 18 that have no magnetic order, and made weak magnets' moments several times too large. Its competing phases and elements may have used any of our builds. Put on one zero, their energies agreed within 0.13 meV per atom in nine of ten, but about one magnetic run in fifty ended in another state."}, "notes": ["The moments are spins alone, and a site's is that within a sphere whose radius is about 0.4 of its atom's shortest bond."], "caution": "Some of these results are doubtful; see the notes after them.", "values": {"magnetic_order": "antiferromagnetic", "kind_of_order_is_decided_in_this_method": true, "net_moment_μB_per_formula_unit": 0.0}, "structure": {"cell": {"a": 4.11, "b": 5.92, "c": 12.378}, "sites": [["Ba", "2a", 0, 0, 0], ["Ca", "4i", 0, 0, 0.328]], "relaxed_in": "r²SCAN", "starting_structure": "a calculated one from the Alexandria database"}, "ground_state": {"method": "r²SCAN", "program": "dft", "energy_above_hull_meV_per_atom": 34}, "notes_on_the_results": {"notes": ["By their coarse meshes of k-points, the list's energies can be several meV off.", "The crystal lies 34 meV per atom above another structure of this formula, one built by analogy with a form of BaMg₂, in space group P6_3/mmc.", "Spins are parallel out to 4.11 Å, and opposed in all of the Ba–Ba pairs at 5.92 Å and in half at 7.16 Å. The spins form alternating (011) layers, 5.3 Å apart. Only some starts reach its moments, and DFT often gives such a metal moments that the real one lacks, so this one's may not be real.", "This is the lowest state found from six collinear starts. The list's distances and energies, per Ba, are from rougher runs with fewer k-points, on the structure relaxed from parallel spins. With the two compared states relaxed and with the full k-points, this state lies 13.3 meV per Ba below the state without moments."]}}